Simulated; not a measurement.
{"formula": "Cs2TeBr6", "space_group": "Fm-3m", "property": "relaxed structure and ground state", "method": {"name": "BLYP", "program": "dft", "in_general": "The crystal is relaxed with density functional theory in a plane-wave PAW code, using BLYP, a GGA functional, with spin. DFT starts from a learned potential's guess (PET-MAD or PET-OMat) where that lies near the starting structure, and from the starting structure too where the guess goes far. A few collinear magnetic orders are tried wherever a moment survives, and the relaxation keeps the starting symmetry unless such an order lowers it. All this is at 0 K, for perfectly ordered crystals, without zero-point energy, spin–orbit coupling, a Hubbard U or long-range dispersion forces."}, "structure": {"cell": {"a": 11.753}, "sites": [["Cs", "8c", 0.25, 0.25, 0.25], ["Te", "4a", 0, 0, 0], ["Br", "24e", 0.2375, 0, 0]], "relaxed_in": "BLYP", "starting_structure": "a measured one from the Crystallography Open Database", "before_relaxation": {"space_group": "Fm-3m", "cell": {"a": 10.873}, "sites": [["Cs", "8c", 0.25, 0.25, 0.25], ["Te", "4a", 0, 0, 0], ["Br", "24e", 0.2486, 0, 0]]}}, "values": {"volume_Å3_per_atom": 45.1, "density_g_per_cm3": 3.57, "formation_energy_eV_per_atom": -1.112, "band_gap_eV": 2.22, "least_direct_gap_eV": 2.35, "magnetic_order": "none"}, "measured": ["Measured at an unlisted temperature: a = 10.873 Å (Zeitschrift für Naturforschung B 42, 1273, 1987; COD 7222860). The relaxed volume is 26.3% larger. In the measured cell, the relaxed fractional coordinates put every atom within 0.13 Å of its measured place."], "notes_on_the_results": {"notes": ["Relaxed Cs₂TeBr₆: space group Fm-3m, 9 atoms in the primitive cell, 45.10 Å³ per atom, 3.57 g/cm³", "Neighbours: Cs has 12 Br at 4.16 Å [CsBr₁₂ cuboctahedron]. Te has 6 Br at 2.79 Å [TeBr₆ octahedron]. Br has 1 Te at 2.79 Å and 4 Cs at 4.16 Å.", "Formation energy: −1.112 eV per atom, from bcc Cs (space group Im-3m), trigonal Te (space group P3_121) and solid Br₂ (space group Cmce).", "Magnetism: no moments survive from a start with parallel spins.", "Band gap (BLYP): 2.22 eV, indirect, from W to L. The least direct gap is 2.35 eV, at L."]}, "run_times": {"this_calculation": ["BLYP single point (9 atoms, 3×3×3 k-mesh, spin-polarised): 9 s on 4 vCPUs (Intel Xeon).", "BLYP relaxation, 3 runs (9 atoms): from 14 s (3×3×3 k-mesh, 2 steps) to 40 s (3×3×3 k-mesh, 9 steps) on 4 vCPUs (Intel Xeon), summing to 73 s.", "BLYP single point with band energies, 2 runs (9 atoms, 3×3×3 k-mesh): 13 s (bands at 21 k-points) and 14 s (bands at 22 k-points) on 4 vCPUs (Intel Xeon).", "Together these used 7.3 vCPU-minutes."]}}